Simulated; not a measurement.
{"material": "amorphous Hf₀.₈Er₀.₂O₁.₉ on InP", "family": "amorphous insulators on silicon, germanium and other cubic channels", "design": {"channel": "InP", "host": "Hf", "guest": "Er", "share": 0.2, "nitrogen": 0}, "what": "one periodic stack of amorphous Hf₀.₈Er₀.₂O₁.₉ and InP(001), with two interfaces", "formula": "Er10Hf40In48O107P40", "method": "A stack is periodic, with two abrupt interfaces on InP(001), and has no native oxide, interlayer, hydrogen or fixed charge. Both of the channel's faces end in In. The insulator has just enough extra anions to take the electrons of the faces' cut bonds. The insulator was melted and quenched between the faces by the learned potential PET-MAD, with every mass set to 25 u, under restraints that keep the channel whole, its back bonds free of anions, the anions apart and the film unpolarised. Then r²SCAN relaxed it for up to about eight steps at one k-point, with the channel's inner planes held, and lined up the two sides by the potentials at their atoms. The insulator's edges are medians over 6 cells of the glass alone, which PET-MAD quenched and r²SCAN relaxed. They are from PBE0 with 1/ε∞ of exact exchange, in one snapshot of PET-MAD's zero-point and 300 K vibrations. The channel's edges are HSE06's at r²SCAN's lattice, with the valence edge raised as spin–orbit coupling raises r²SCAN's. The code is our DFT code, but for the channel's lattice and spin–orbit shift and the glass's ε∞, which are VASP's.", "check_against_measurements": {"summary": "This method failed its check, against internal photoemission from one group on 12 channels and photoemission from seven groups on silicon. Between channels, a change in the insulator's conduction edge over the channel's valence edge was 0.68 eV off (root mean square), where 0.5 was allowed and predicting no change gives 0.70. A change of insulator was 0.69 eV off for electrons, against 0.64, and 0.87 for holes, against 0.92. Without silica, both were about twice as far off as predicting no change. Against internal photoemission, the conduction edges of insulators other than silica lay 0.5 eV too low on silicon, on average, and 0.5 eV too high on germanium. Barriers for holes were 0.7 eV too high on average, and Al₂O₃'s and HfO₂'s on silicon 0.9 to 2.3 eV too high. Nine of the alloy channels weren't compared, SiGe among them. The channel's gap, which the barrier for electrons subtracts, is unchecked, as are the density, the permittivity and the bonds.", "properties": {}}, "known_limit": "Where our DFT code holds a lanthanide's 4f shell in the core, it uses pslibrary's PAW files with an added f projector. That projector was set by agreement with VASP, so a repeat in VASP isn't wholly independent.", "caveats": ["The potential feels no long-range field, and it sets where the ions near the interface end up, and so the interface's dipole. Melting eight pairs again in r²SCAN moved their mean barriers by up to 0.7 eV, and the standard errors leave that out.", "A stack has a gap if r²SCAN gives it over 0.3 eV at its one k-point. The others are averaged in, and the mean is unsound if they are the majority.", "The learned potential treated Er as Y. DFT has Er with its 4f shell in the core, so the edges leave out any 4f levels.", "By our own rule, a cell is partly crystallised if its cations' strongest Bragg peak is over half a perfect crystal's. Glassy ones have 0.15 to 0.4 of it, and some lie between.", "The hybrid's gaps of these glasses can miss those of real films by about 2 eV either way. Silica's is 9.9 eV against a measured 8.9 (Afanas'ev and Stesmans, 2000)."], "this_stack": {"electron_barrier_ev": 2.991, "hole_barrier_ev": 1.914, "r2scan_gap_at_one_k_point_ev": 1.724}, "mean_of_all_stacks": {"electron_barrier_ev": 2.725, "hole_barrier_ev": 2.181, "percent_with_a_gap": 100.0}, "partly_crystallised": false, "strongest_bragg_peak_of_the_cations": 0.248, "mean_atom_of_the_channel_faces": {"bonds_to_insulator_anions": 2.312, "bonds_to_insulator_cations": 0.125, "bonds_along_the_face": 0.0, "share_with_under_four_bonds": 0.0}, "largest_force_left_ev_angstrom": 0.041, "quench_ps": 13.8, "structure_from_learned_potential": {"lattice_angstrom": [[11.81, 0.0, 0.0], [0.0, 11.81, 0.0], [0.0, 0.0, 32.492]], "sites_fractional": [["In", 0.983, 0.9994, 0.4497], ["In", 0.254, 0.2801, 0.4649], ["In", 0.9852, 0.4886, 0.4522], ["In", 0.2592, 0.7961, 0.4541], ["In", 0.5197, 0.9748, 0.4614], ["In", 0.7488, 0.221, 0.4514], ["In", 0.4926, 0.5016, 0.4564], ["In", 0.7736, 0.7564, 0.4508], ["P", 0.1307, 0.3788, 0.4101], ["P", 0.3765, 0.1239, 0.4215], ["P", 0.121, 0.882, 0.4056], ["P", 0.3686, 0.6348, 0.413], ["P", 0.6218, 0.3716, 0.4144], ["P", 0.8749, 0.1223, 0.3995], ["P", 0.6276, 0.8644, 0.4063], ["P", 0.8801, 0.6219, 0.4054], ["In", 0.0061, 0.2556, 0.3623], ["In", 0.2569, 0.0108, 0.3656], ["In", 0.0028, 0.7498, 0.3615], ["In", 0.2526, 0.5052, 0.3643], ["In", 0.4943, 0.2456, 0.3675], ["In", 0.7442, 0.9939, 0.3607], ["In", 0.4963, 0.746, 0.363], ["In", 0.745, 0.4951, 0.3644], ["P", 0.125, 0.125, 0.318], ["P", 0.375, 0.375, 0.318], ["P", 0.125, 0.625, 0.318], ["P", 0.375, 0.875, 0.318], ["P", 0.625, 0.125, 0.318], ["P", 0.875, 0.375, 0.318], ["P", 0.625, 0.625, 0.318], ["P", 0.875, 0.875, 0.318], ["In", 0.0, 0.0, 0.2726], ["In", 0.25, 0.25, 0.2726], ["In", 0.0, 0.5, 0.2726], ["In", 0.25, 0.75, 0.2726], ["In", 0.5, 0.0, 0.2726], ["In", 0.75, 0.25, 0.2726], ["In", 0.5, 0.5, 0.2726], ["In", 0.75, 0.75, 0.2726], ["P", 0.125, 0.375, 0.2272], ["P", 0.375, 0.125, 0.2272], ["P", 0.125, 0.875, 0.2272], ["P", 0.375, 0.625, 0.2272], ["P", 0.625, 0.375, 0.2272], ["P", 0.875, 0.125, 0.2272], ["P", 0.625, 0.875, 0.2272], ["P", 0.875, 0.625, 0.2272], ["In", 0.0, 0.25, 0.1817], ["In", 0.25, 0.0, 0.1817], ["In", 0.0, 0.75, 0.1817], ["In", 0.25, 0.5, 0.1817], ["In", 0.5, 0.25, 0.1817], ["In", 0.75, 0.0, 0.1817], ["In", 0.5, 0.75, 0.1817], ["In", 0.75, 0.5, 0.1817], ["P", 0.125, 0.125, 0.1363], ["P", 0.375, 0.375, 0.1363], ["P", 0.125, 0.625, 0.1363], ["P", 0.375, 0.875, 0.1363], ["P", 0.625, 0.125, 0.1363], ["P", 0.875, 0.375, 0.1363], ["P", 0.625, 0.625, 0.1363], ["P", 0.875, 0.875, 0.1363], ["In", 0.0073, 0.9933, 0.0936], ["In", 0.2582, 0.2472, 0.0907], ["In", 0.001, 0.5044, 0.0887], ["In", 0.2565, 0.7424, 0.0898], ["In", 0.4984, 0.0029, 0.0914], ["In", 0.7502, 0.2536, 0.0906], ["In", 0.5053, 0.498, 0.087], ["In", 0.7568, 0.7397, 0.0906], ["P", 0.1523, 0.3919, 0.0464], ["P", 0.3813, 0.128, 0.0413], ["P", 0.1285, 0.8715, 0.0456], ["P", 0.3852, 0.6295, 0.0395], ["P", 0.6373, 0.3744, 0.0387], ["P", 0.891, 0.1288, 0.0522], ["P", 0.6315, 0.8761, 0.0522], ["P", 0.8758, 0.6203, 0.0386], ["In", 0.0304, 0.2508, 0.0132], ["In", 0.2567, 0.9898, 0.0012], ["In", 0.9812, 0.7773, 0.9991], ["In", 0.286, 0.4858, 0.9919], ["In", 0.5311, 0.23, 0.9942], ["In", 0.7688, 0.9968, 0.0124], ["In", 0.5039, 0.7809, 0.0003], ["In", 0.7773, 0.4703, 0.9855], ["O", 0.1914, 0.3583, 0.7429], ["Hf", 0.7219, 0.9546, 0.7061], ["Hf", 0.3166, 0.0527, 0.6264], ["O", 0.4828, 0.4469, 0.5978], ["O", 0.5906, 0.6656, 0.8764], ["O", 0.9432, 0.391, 0.7443], ["O", 0.8643, 0.1196, 0.4937], ["Hf", 0.1826, 0.716, 0.9146], ["O", 0.0149, 0.1516, 0.5613], ["Hf", 0.0309, 0.0135, 0.6803], ["O", 0.2317, 0.1462, 0.8366], ["O", 0.8979, 0.3367, 0.9843], ["O", 0.0708, 0.1644, 0.7071], ["Er", 0.1658, 0.4591, 0.8765], ["Hf", 0.7128, 0.7176, 0.9143], ["O", 0.1698, 0.6791, 0.615], ["Er", 0.1061, 0.3433, 0.6748], ["O", 0.1033, 0.6464, 0.8682], ["O", 0.8283, 0.2468, 0.7949], ["Hf", 0.0664, 0.4527, 0.7787], ["O", 0.122, 0.7267, 0.6976], ["O", 0.6295, 0.0645, 0.9793], ["Hf", 0.463, 0.0807, 0.7266], ["Er", 0.0964, 0.6823, 0.5509], ["O", 0.6161, 0.7141, 0.6637], ["Hf", 0.6667, 0.0307, 0.9208], ["O", 0.2015, 0.5187, 0.8116], ["Hf", 0.1885, 0.1545, 0.9002], ["Hf", 0.3582, 0.7913, 0.5467], ["O", 0.3231, 0.7955, 0.8965], ["Hf", 0.6825, 0.0217, 0.8152], ["O", 0.0484, 0.9077, 0.7366], ["O", 0.7624, 0.8864, 0.9071], ["O", 0.8829, 0.3501, 0.4703], ["O", 0.0152, 0.1007, 0.7859], ["O", 0.8757, 0.2765, 0.6675], ["O", 0.5527, 0.084, 0.7831], ["Hf", 0.4149, 0.3298, 0.9097], ["O", 0.9007, 0.6245, 0.6897], ["O", 0.1054, 0.0423, 0.4912], ["O", 0.2906, 0.4282, 0.6687], ["Er", 0.191, 0.1729, 0.7688], ["O", 0.3056, 0.0092, 0.7471], ["Er", 0.672, 0.3173, 0.6755], ["O", 0.2913, 0.6296, 0.5429], ["O", 0.3786, 0.2258, 0.7584], ["O", 0.5378, 0.9149, 0.7106], ["O", 0.7229, 0.3274, 0.7365], ["O", 0.3846, 0.1274, 0.6773], ["O", 0.8702, 0.333, 0.5564], ["O", 0.8866, 0.9105, 0.9772], ["O", 0.3736, 0.1347, 0.9016], ["Hf", 0.8458, 0.483, 0.8825], ["Hf", 0.3146, 0.6172, 0.786], ["Hf", 0.9674, 0.7457, 0.7297], ["O", 0.8595, 0.8946, 0.4771], ["O", 0.8057, 0.5825, 0.9351], ["O", 0.6272, 0.8725, 0.5039], ["O", 0.1846, 0.8148, 0.5139], ["Hf", 0.8837, 0.2183, 0.6094], ["O", 0.1292, 0.2937, 0.5122], ["O", 0.9901, 0.4128, 0.9022], ["Hf", 0.9596, 0.2472, 0.5144], ["O", 0.8511, 0.0356, 0.841], ["Hf", 0.3858, 0.4882, 0.5454], ["O", 0.838, 0.2786, 0.8708], ["O", 0.4993, 0.299, 0.8501], ["O", 0.3618, 0.4741, 0.8743], ["Hf", 0.5699, 0.5805, 0.6232], ["O", 0.711, 0.2332, 0.6166], ["O", 0.3868, 0.8944, 0.9734], ["O", 0.212, 0.5674, 0.9401], ["O", 0.4492, 0.1743, 0.6045], ["O", 0.4825, 0.345, 0.6861], ["Hf", 0.3869, 0.3164, 0.632], ["O", 0.5578, 0.4374, 0.9018], ["O", 0.215, 0.0112, 0.9358], ["Hf", 0.019, 0.6652, 0.6437], ["O", 0.1953, 0.9769, 0.6655], ["Er", 0.6124, 0.0796, 0.6204], ["O", 0.8232, 0.107, 0.93], ["O", 0.2343, 0.2275, 0.6349], ["O", 0.3321, 0.7827, 0.6906], ["O", 0.9599, 0.8365, 0.6533], ["O", 0.3953, 0.8616, 0.4903], ["O", 0.8978, 0.7878, 0.7848], ["O", 0.3678, 0.4019, 0.4906], ["Hf", 0.7887, 0.4197, 0.7809], ["O", 0.8409, 0.6582, 0.8663], ["O", 0.9542, 0.0596, 0.6274], ["O", 0.7623, 0.3743, 0.9265], ["O", 0.7811, 0.0538, 0.5737], ["O", 0.0297, 0.6277, 0.77], ["O", 0.238, 0.3125, 0.9066], ["O", 0.626, 0.7168, 0.9639], ["Hf", 0.2259, 0.8667, 0.727], ["Hf", 0.4781, 0.8149, 0.6641], ["Hf", 0.3737, 0.9568, 0.9132], ["O", 0.4146, 0.6421, 0.6417], ["Hf", 0.1589, 0.2547, 0.5772], ["O", 0.0225, 0.126, 0.8836], ["O", 0.7256, 0.9362, 0.6439], ["O", 0.3981, 0.3627, 0.9702], ["Hf", 0.258, 0.6106, 0.6697], ["O", 0.46, 0.9476, 0.6277], ["O", 0.6478, 0.09, 0.4833], ["Hf", 0.657, 0.2973, 0.8825], ["O", 0.787, 0.7955, 0.7156], ["O", 0.5158, 0.5701, 0.5146], ["Hf", 0.1337, 0.974, 0.5453], ["O", 0.0032, 0.5613, 0.5099], ["O", 0.2519, 0.7697, 0.7748], ["O", 0.699, 0.4372, 0.839], ["O", 0.439, 0.6667, 0.8236], ["O", 0.7835, 0.989, 0.7675], ["Er", 0.4195, 0.1364, 0.8309], ["O", 0.8695, 0.0388, 0.701], ["O", 0.5413, 0.9079, 0.9093], ["O", 0.9273, 0.4965, 0.8218], ["O", 0.3148, 0.5659, 0.7276], ["O", 0.6745, 0.5042, 0.6627], ["O", 0.0592, 0.7993, 0.9407], ["Hf", 0.9394, 0.9499, 0.7987], ["O", 0.6248, 0.8706, 0.8245], ["Hf", 0.9146, 0.2581, 0.9292], ["O", 0.5634, 0.23, 0.9303], ["O", 0.2785, 0.9028, 0.5793], ["O", 0.0985, 0.5265, 0.6668], ["O", 0.7292, 0.5623, 0.7549], ["O", 0.2887, 0.3718, 0.5759], ["Hf", 0.3699, 0.3891, 0.7332], ["O", 0.0365, 0.318, 0.6125], ["Hf", 0.8685, 0.9166, 0.6065], ["O", 0.4056, 0.9529, 0.8496], ["Hf", 0.6518, 0.7299, 0.5409], ["Er", 0.8829, 0.2064, 0.731], ["O", 0.6242, 0.112, 0.6917], ["O", 0.7704, 0.8373, 0.5617], ["O", 0.639, 0.117, 0.8666], ["Er", 0.9379, 0.9533, 0.9097], ["O", 0.6913, 0.5998, 0.5804], ["O", 0.4354, 0.4696, 0.7846], ["Hf", 0.4972, 0.8062, 0.854], ["Hf", 0.9699, 0.6889, 0.8296], ["Er", 0.8467, 0.5243, 0.5478], ["O", 0.5043, 0.7452, 0.5741], ["O", 0.2294, 0.1006, 0.5716], ["Hf", 0.7584, 0.986, 0.517], ["O", 0.9475, 0.6264, 0.5898], ["O", 0.0685, 0.201, 0.9532], ["O", 0.0006, 0.8593, 0.8483], ["O", 0.7531, 0.6459, 0.501], ["Hf", 0.736, 0.634, 0.7014], ["Hf", 0.5092, 0.5064, 0.8472], ["O", 0.0089, 0.8792, 0.5671], ["O", 0.0749, 0.3185, 0.8185], ["Hf", 0.9526, 0.2033, 0.8327]]}, "structure_after_r2scan": {"lattice_angstrom": [[11.81, 0.0, 0.0], [0.0, 11.81, 0.0], [0.0, 0.0, 32.492]], "sites_fractional": [["In", 0.9771, 0.9982, 0.453], ["In", 0.2394, 0.2665, 0.4659], ["In", 0.977, 0.4837, 0.4529], ["In", 0.2496, 0.785, 0.4532], ["In", 0.5104, 0.9697, 0.4637], ["In", 0.739, 0.2188, 0.4518], ["In", 0.4794, 0.4906, 0.4571], ["In", 0.7709, 0.7541, 0.4511], ["P", 0.1239, 0.3738, 0.4111], ["P", 0.3694, 0.1184, 0.4223], ["P", 0.1138, 0.881, 0.4067], ["P", 0.3629, 0.6282, 0.4129], ["P", 0.6157, 0.3697, 0.4142], ["P", 0.871, 0.1208, 0.4015], ["P", 0.6229, 0.8631, 0.4083], ["P", 0.8775, 0.6205, 0.4056], ["In", 0.0016, 0.2514, 0.3627], ["In", 0.2527, 0.0061, 0.3662], ["In", 0.0009, 0.7482, 0.3615], ["In", 0.2478, 0.4997, 0.3644], ["In", 0.4901, 0.2417, 0.3679], ["In", 0.742, 0.9912, 0.3619], ["In", 0.494, 0.7433, 0.3638], ["In", 0.7419, 0.493, 0.3646], ["P", 0.125, 0.125, 0.318], ["P", 0.375, 0.375, 0.318], ["P", 0.125, 0.625, 0.318], ["P", 0.375, 0.875, 0.318], ["P", 0.625, 0.125, 0.318], ["P", 0.875, 0.375, 0.318], ["P", 0.625, 0.625, 0.318], ["P", 0.875, 0.875, 0.318], ["In", 0.0, 0.0, 0.2726], ["In", 0.25, 0.25, 0.2726], ["In", 0.0, 0.5, 0.2726], ["In", 0.25, 0.75, 0.2726], ["In", 0.5, 0.0, 0.2726], ["In", 0.75, 0.25, 0.2726], ["In", 0.5, 0.5, 0.2726], ["In", 0.75, 0.75, 0.2726], ["P", 0.125, 0.375, 0.2272], ["P", 0.375, 0.125, 0.2272], ["P", 0.125, 0.875, 0.2272], ["P", 0.375, 0.625, 0.2272], ["P", 0.625, 0.375, 0.2272], ["P", 0.875, 0.125, 0.2272], ["P", 0.625, 0.875, 0.2272], ["P", 0.875, 0.625, 0.2272], ["In", 0.0, 0.25, 0.1817], ["In", 0.25, 0.0, 0.1817], ["In", 0.0, 0.75, 0.1817], ["In", 0.25, 0.5, 0.1817], ["In", 0.5, 0.25, 0.1817], ["In", 0.75, 0.0, 0.1817], ["In", 0.5, 0.75, 0.1817], ["In", 0.75, 0.5, 0.1817], ["P", 0.125, 0.125, 0.1363], ["P", 0.375, 0.375, 0.1363], ["P", 0.125, 0.625, 0.1363], ["P", 0.375, 0.875, 0.1363], ["P", 0.625, 0.125, 0.1363], ["P", 0.875, 0.375, 0.1363], ["P", 0.625, 0.625, 0.1363], ["P", 0.875, 0.875, 0.1363], ["In", 0.0041, 0.9955, 0.0935], ["In", 0.2549, 0.25, 0.0904], ["In", 0.9972, 0.5079, 0.0883], ["In", 0.2542, 0.744, 0.0893], ["In", 0.4961, 0.0044, 0.0908], ["In", 0.7467, 0.2564, 0.0904], ["In", 0.5018, 0.5006, 0.0867], ["In", 0.7541, 0.7413, 0.0897], ["P", 0.1486, 0.3961, 0.0466], ["P", 0.3739, 0.1278, 0.0415], ["P", 0.1202, 0.8692, 0.0459], ["P", 0.3831, 0.6335, 0.0388], ["P", 0.63, 0.3756, 0.0392], ["P", 0.888, 0.1322, 0.0524], ["P", 0.6299, 0.879, 0.0514], ["P", 0.87, 0.6205, 0.0375], ["In", 0.0211, 0.26, 0.0131], ["In", 0.2447, 0.9906, 0.002], ["In", 0.9708, 0.7813, 0.9981], ["In", 0.2805, 0.4896, 0.9918], ["In", 0.5211, 0.2323, 0.9948], ["In", 0.7647, 0.0044, 0.0112], ["In", 0.4985, 0.7894, 0.9991], ["In", 0.765, 0.4715, 0.9849], ["O", 0.1712, 0.3551, 0.7434], ["Hf", 0.7052, 0.9457, 0.707], ["Hf", 0.3, 0.0487, 0.6332], ["O", 0.4647, 0.4408, 0.5987], ["O", 0.5684, 0.6667, 0.8788], ["O", 0.9162, 0.389, 0.7451], ["O", 0.8543, 0.1213, 0.4953], ["Hf", 0.1695, 0.7198, 0.9142], ["O", 0.9872, 0.1568, 0.5637], ["Hf", 0.014, 0.0147, 0.6847], ["O", 0.2118, 0.1481, 0.8388], ["O", 0.8854, 0.3382, 0.9843], ["O", 0.0484, 0.1668, 0.7094], ["Er", 0.1517, 0.4654, 0.8805], ["Hf", 0.6995, 0.7181, 0.913], ["O", 0.1548, 0.6673, 0.6167], ["Er", 0.0987, 0.3378, 0.6754], ["O", 0.0907, 0.6483, 0.8685], ["O", 0.8028, 0.2372, 0.7937], ["Hf", 0.0443, 0.4464, 0.7785], ["O", 0.1042, 0.7181, 0.6984], ["O", 0.6186, 0.0679, 0.9818], ["Hf", 0.4445, 0.0625, 0.73], ["Er", 0.0893, 0.6628, 0.5524], ["O", 0.599, 0.7091, 0.6629], ["Hf", 0.6489, 0.0344, 0.9224], ["O", 0.1778, 0.5054, 0.8144], ["Hf", 0.1689, 0.158, 0.9018], ["Hf", 0.3531, 0.7671, 0.5441], ["O", 0.3123, 0.7977, 0.8972], ["Hf", 0.6599, 0.016, 0.8167], ["O", 0.0278, 0.8988, 0.7382], ["O", 0.7467, 0.8882, 0.9085], ["O", 0.8655, 0.3537, 0.4723], ["O", 0.9995, 0.0874, 0.7873], ["O", 0.8447, 0.2721, 0.6676], ["O", 0.5313, 0.0818, 0.7853], ["Hf", 0.3971, 0.3264, 0.9098], ["O", 0.8809, 0.614, 0.6891], ["O", 0.1023, 0.0263, 0.4953], ["O", 0.273, 0.4219, 0.6697], ["Er", 0.1622, 0.1812, 0.7737], ["O", 0.2974, 0.9887, 0.7506], ["Er", 0.6494, 0.3137, 0.6744], ["O", 0.2762, 0.6087, 0.5451], ["O", 0.3515, 0.2201, 0.7639], ["O", 0.5233, 0.902, 0.714], ["O", 0.6992, 0.3227, 0.7355], ["O", 0.3587, 0.1204, 0.6841], ["O", 0.8504, 0.3365, 0.5589], ["O", 0.8811, 0.9169, 0.9763], ["O", 0.3557, 0.1409, 0.9024], ["Hf", 0.8303, 0.4803, 0.8816], ["Hf", 0.2904, 0.6065, 0.7883], ["Hf", 0.9476, 0.7371, 0.7287], ["O", 0.8492, 0.8945, 0.4793], ["O", 0.7905, 0.5814, 0.9343], ["O", 0.6103, 0.8806, 0.5104], ["O", 0.1754, 0.7901, 0.5134], ["Hf", 0.8609, 0.2137, 0.6095], ["O", 0.1153, 0.2816, 0.5139], ["O", 0.9762, 0.4139, 0.9023], ["Hf", 0.9429, 0.2523, 0.5164], ["O", 0.8326, 0.0306, 0.8413], ["Hf", 0.3701, 0.4689, 0.545], ["O", 0.8228, 0.2815, 0.8702], ["O", 0.4804, 0.2953, 0.8512], ["O", 0.3444, 0.4733, 0.8758], ["Hf", 0.5517, 0.5803, 0.6207], ["O", 0.686, 0.2247, 0.6168], ["O", 0.3736, 0.8969, 0.9742], ["O", 0.1989, 0.5723, 0.9408], ["O", 0.4321, 0.1655, 0.6109], ["O", 0.4634, 0.3365, 0.6885], ["Hf", 0.3696, 0.3141, 0.6328], ["O", 0.541, 0.4333, 0.9027], ["O", 0.2004, 0.0151, 0.9373], ["Hf", 0.0023, 0.6547, 0.644], ["O", 0.1776, 0.9686, 0.6708], ["Er", 0.5958, 0.0707, 0.6238], ["O", 0.808, 0.1073, 0.9313], ["O", 0.2185, 0.2217, 0.6376], ["O", 0.3158, 0.7701, 0.6959], ["O", 0.941, 0.8247, 0.6551], ["O", 0.3875, 0.8449, 0.4891], ["O", 0.8791, 0.7768, 0.7843], ["O", 0.3562, 0.3848, 0.4901], ["Hf", 0.7656, 0.414, 0.7797], ["O", 0.824, 0.6558, 0.8658], ["O", 0.9396, 0.0562, 0.6312], ["O", 0.7475, 0.3719, 0.9269], ["O", 0.7726, 0.0525, 0.5756], ["O", 0.0135, 0.6202, 0.7698], ["O", 0.2194, 0.3159, 0.9087], ["O", 0.621, 0.7183, 0.9646], ["Hf", 0.2059, 0.8564, 0.7301], ["Hf", 0.4581, 0.8043, 0.6672], ["Hf", 0.3593, 0.9636, 0.9136], ["O", 0.3973, 0.6365, 0.6437], ["Hf", 0.1385, 0.2385, 0.5801], ["O", 0.0016, 0.1294, 0.8852], ["O", 0.7153, 0.9324, 0.6449], ["O", 0.3875, 0.3617, 0.9708], ["Hf", 0.2401, 0.6043, 0.6719], ["O", 0.4403, 0.9413, 0.6333], ["O", 0.6389, 0.0892, 0.4834], ["Hf", 0.6407, 0.2958, 0.8824], ["O", 0.7686, 0.7856, 0.7153], ["O", 0.4975, 0.5564, 0.5156], ["Hf", 0.1341, 0.9454, 0.5466], ["O", 0.9924, 0.5501, 0.5116], ["O", 0.2243, 0.7575, 0.7783], ["O", 0.6788, 0.4353, 0.839], ["O", 0.4167, 0.6626, 0.8246], ["O", 0.7568, 0.9714, 0.7696], ["Er", 0.3967, 0.1387, 0.8304], ["O", 0.8527, 0.0344, 0.706], ["O", 0.5243, 0.9141, 0.9123], ["O", 0.9097, 0.4923, 0.8221], ["O", 0.2944, 0.555, 0.7303], ["O", 0.6503, 0.4977, 0.6616], ["O", 0.0465, 0.8032, 0.9396], ["Hf", 0.9163, 0.9406, 0.7972], ["O", 0.6015, 0.8671, 0.8283], ["Hf", 0.8999, 0.258, 0.9288], ["O", 0.5506, 0.2235, 0.9309], ["O", 0.2795, 0.8801, 0.5764], ["O", 0.081, 0.5186, 0.6694], ["O", 0.7073, 0.5569, 0.7541], ["O", 0.2733, 0.3532, 0.5761], ["Hf", 0.3524, 0.3795, 0.7356], ["O", 0.0214, 0.309, 0.6161], ["Hf", 0.861, 0.9129, 0.6087], ["O", 0.3897, 0.9578, 0.8513], ["Hf", 0.6482, 0.7317, 0.543], ["Er", 0.8599, 0.2093, 0.7291], ["O", 0.6053, 0.0993, 0.6918], ["O", 0.7661, 0.8356, 0.5631], ["O", 0.6264, 0.1171, 0.8673], ["Er", 0.9184, 0.9551, 0.9081], ["O", 0.6837, 0.5967, 0.5806], ["O", 0.4166, 0.4624, 0.787], ["Hf", 0.4707, 0.8012, 0.8559], ["Hf", 0.954, 0.6841, 0.829], ["Er", 0.8332, 0.5215, 0.5472], ["O", 0.4966, 0.7292, 0.5755], ["O", 0.2, 0.0785, 0.5796], ["Hf", 0.7487, 0.9884, 0.5187], ["O", 0.9369, 0.614, 0.5894], ["O", 0.0549, 0.2049, 0.9538], ["O", 0.9774, 0.8554, 0.8481], ["O", 0.7417, 0.6475, 0.5016], ["Hf", 0.7166, 0.6251, 0.7], ["Hf", 0.4917, 0.5038, 0.848], ["O", 0.0046, 0.8664, 0.5704], ["O", 0.0481, 0.3001, 0.8127], ["Hf", 0.925, 0.1904, 0.8316]]}, "definitions": "The barrier for holes is the channel's valence edge less the insulator's, and that for electrons is the insulator's conduction edge less the channel's. By our own rule, the glass's valence edge passes over one filled level for every 20 anions, which in oxides usually puts it 0.2 to 0.7 eV under the highest, and with nitrogen can put it further. Its conduction edge passes over up to as many empty levels that are spread over fewer than ten atoms.", "run_times": ["r²SCAN and HSE06 on the channel's crystal in our DFT code (8 atoms): 28 s on 16 vCPUs (AMD EPYC).", "melt, quench and vibrations of the glass with PET-MAD, 6 runs (87 atoms): 873 to 2,507 s each on 4 vCPUs (AMD EPYC, Intel Xeon).", "r²SCAN relaxation of the glass in our DFT code, 6 runs (87 atoms): 126 to 917 s each on 16 vCPUs (AMD EPYC, Intel Xeon).", "levels of the glass in our DFT code, once with HSE06 and twice with dielectric-dependent PBE0, 6 runs (87 atoms): 383 to 683 s each on 16 vCPUs (Intel Xeon).", "melt and quench of the insulator on the channel with PET-MAD, 10 runs (245 atoms): 851 to 1,421 s each on 16 vCPUs (AMD EPYC).", "r²SCAN relaxation of the stack in our DFT code, 10 runs (245 atoms): 299 to 832 s each on 16 vCPUs (AMD EPYC, Intel Xeon)."]}